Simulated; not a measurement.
{"formula": "Sc2CoIr", "space_group": "P4/mmm", "property": "magnetic ground state among collinear orders", "method": {"name": "r²SCAN", "program": "dft", "known_error": "On metals of V to Ni other than oxides and halides in our tests, it told rightly whether a magnet has a net moment or is an antiferromagnet in 82 of 96, made strong magnets' net moments 14% too large on average, and gave moments to 13 of 22 that have no magnetic order. Its competing phases and elements may have used any of our builds. Put on one zero, their energies agreed within 0.13 meV per atom in nine of ten, but about one magnetic run in fifty ended in another state."}, "notes": ["The moments are spins alone, and a site's is that within a sphere whose radius is about 0.4 of its atom's shortest bond.", "The values with spin–orbit coupling rest on a further run, with no atom moved and the spins started along c. All the others leave it out.", "The polarisation is averaged over about 0.1 eV.", "Moments that are too large can reverse the polarisation's sign, as they do in iron.", "r²SCAN puts the magnetic metals Cr, Fe and Co too low in energy beside many of their compounds, so one that has been made can seem unstable, most of all where that element is among its competing phases.", "In our tests r²SCAN made most magnetic metals' net moments too large, a few by over half. A weak moment can be several times too large, and even a large one may not be real."], "caution": "Some of these results are doubtful; see the notes after them.", "structure": {"cell": {"a": 3.166, "c": 6.412}, "sites": [["Sc", "2g", 0, 0, 0.2443], ["Co", "1c", 0.5, 0.5, 0], ["Ir", "1d", 0.5, 0.5, 0.5]], "relaxed_in": "r²SCAN", "starting_structure": "a calculated one from the Open Quantum Materials Database"}, "values": {"magnetic_order": "ferrimagnetic", "kind_of_order_is_decided_in_this_method": true, "net_moment_μB_per_formula_unit": 0.26, "magnetisation_T": 0.048, "site_moments_μB": {"Sc": -0.22, "Co": 1.24}, "spin_polarisation_at_fermi_level_percent": 18, "with_spin_orbit": {"sizes_of_spin_moments_μB": {"Sc": 0.22, "Co": 1.24}, "net_spin_moment_μB_per_formula_unit": 0.26}, "without_it_on_the_same_k_points": {"sizes_of_spin_moments_μB": {"Sc": 0.22, "Co": 1.24}, "net_spin_moment_μB_per_formula_unit": 0.26}, "list_of_orders": [{"order": "parallel spins on Co", "energy_meV_per_magnetic_atom": 0}, {"order": "spins opposed in half of the Co–Co pairs at 3.16 Å, all at 4.47 Å and none at 6.42 Å", "energy_meV_per_magnetic_atom": 34}, {"order": "spins opposed in none of the Co–Co pairs at 3.16 Å, none at 4.47 Å and half at 6.42 Å", "energy_meV_per_magnetic_atom": 36}, {"order": "spins opposed in none of the Co–Co pairs at 3.16 Å, none at 4.47 Å and all at 6.42 Å", "energy_meV_per_magnetic_atom": 45}, {"order": "spins opposed in all of the Co–Co pairs at 3.16 Å, none at 4.47 Å and none at 6.42 Å", "energy_meV_per_magnetic_atom": 125}]}, "ground_state": {"method": "r²SCAN", "program": "dft", "energy_above_hull_meV_per_atom": 36}, "notes_on_the_results": {"notes": ["By their coarse meshes of k-points, the list's energies can be several meV off.", "The crystal lies 36 meV per atom above another structure of this formula, one from the Materials Project in space group Fm-3m.", "The sites' moments are largely cancelled by an opposed spin that is spread over the other atoms and between them.", "This is the lowest state found from nine collinear starts. The list's distances and energies, per Co, are from rougher runs with fewer k-points, on the structure relaxed from parallel spins. With the two compared states relaxed and with the full k-points, the best other state of short period whose large spins aren't parallel (spins opposed in none of the pairs at 3.16 Å, none at 4.47 Å and all at 6.42 Å) lies 26 meV per Co higher. An order that turns over less often, as with two layers up and two down, or unevenly, as with one spin in four, lies closer to parallel spins, at +24 meV per Co with the full k-points, but isn't counted as the best other state. The list leaves out further states, from +99 up."]}}